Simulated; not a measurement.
{"formula": "YRh4O8", "space_group": "R-3m", "property": "electric field gradients and quadrupole couplings", "method": {"name": "r²SCAN", "program": "dft", "known_error": "In our tests on 74 crystals, none a known magnet or with a U, 83 quadrupole couplings lay typically 10% from the measured ones, but small ones can be far off, and in four salts with nearly degenerate d orbitals Fe's Mössbauer splittings were mostly 1.6 to 3 times too large."}, "notes": ["The gradients are for atoms at rest. Vzz is the tensor's principal value of largest size. A coupling is the size of eQVzz/h, for the isotope's tabulated quadrupole moment Q (Stone, IAEA, INDC(NDS)-0833, 2021). A site's number counts its element's sites in the structure's order.", "The gradients are those of the magnetic state, whose order, uneven filling of the orbitals or slight distortion can give a site a gradient or an asymmetry that the structure's symmetry forbids. Where it makes a site's atoms differ, the largest is given. An NQR line leaves out the hyperfine field of that order, which would split it.", "The remaining notes are on the crystal's structure and ground state.", "Without a U, r²SCAN can turn an insulating oxide or halide with moments into a metal.", "r²SCAN can give a metal moments that are too large, or that the real one lacks, and can choose the wrong order."], "caution": "Some of these results are doubtful; see the notes after them.", "values": {"sites": {"Y": {"Vzz_1e21_V_per_m2": -2.37, "asymmetry": 0.0}, "Rh1": {"Vzz_1e21_V_per_m2": 2.17, "asymmetry": 0.0}, "Rh2": {"Vzz_1e21_V_per_m2": 6.28, "asymmetry": 0.49}, "O1": {"Vzz_1e21_V_per_m2": -3.37, "asymmetry": 0.0, "Vzz_axis": "along c", "isotope": "17O", "quadrupole_coupling_size_MHz": 2.08, "highest_NQR_line_MHz": 0.625}, "O2": {"Vzz_1e21_V_per_m2": -3.52, "asymmetry": 0.23, "Vzz_axis": "along c", "isotope": "17O", "quadrupole_coupling_size_MHz": 2.18, "highest_NQR_line_MHz": 0.647}}}, "structure": {"cell": {"a": 6.14, "c": 15.187}, "sites": [["Y", "3a", 0, 0, 0], ["Rh", "3b", 0, 0, 0.5], ["Rh", "9d", 0.5, 0, 0.5], ["O", "6c", 0, 0, 0.2264], ["O", "18h", 0.1656, 0.8344, 0.0984]], "relaxed_in": "r²SCAN", "starting_structure": "a calculated one from the Alexandria database"}, "ground_state": {"method": "r²SCAN", "program": "dft", "energy_above_hull_meV_per_atom": 100, "magnetic_order": "ferromagnetic", "kind_of_order_is_decided_in_this_method": false}, "notes_on_the_results": {"notes": ["By Löwdin's projections, O1's p orbital along the axis of Vzz holds 1.66 electrons, and the two across it 1.58 each on average; O2's p orbital along the axis of Vzz holds 1.69 electrons, and the two across it 1.61 each on average. These counts move charge from anions to cations, so they compare only between sites with like neighbours, and to about 0.03 electron. In our tests an imbalance of under 0.2 electron followed the gradient poorly.", "At Y, Rh1 and Rh2, a coarser mesh of k-points may change the gradient by up to a quarter, or by 0.04 × 10²¹ V/m² where it is small.", "The remaining notes are on the crystal's structure and ground state.", "The magnetic order is undecided, since a rougher run with opposed spins, which are slight within the atomic spheres, ended near or below parallel spins and wasn't followed up."]}, "run_times": {"this_property": ["r²SCAN single point with electric field gradients, 2 runs (13 atoms, spin-polarised): 17 s (8×8×8 k-mesh) and 35 s (11×11×11 k-mesh) on 16 vCPUs (AMD EPYC).", "r²SCAN single point (13 atoms, 8×8×8 k-mesh, spin-polarised): 23 s on 16 vCPUs (AMD EPYC).", "Together these used 20 vCPU-minutes."]}}